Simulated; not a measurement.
{"formula": "BaAu4Ga2Al", "space_group": "R-3m", "property": "relaxed structure and formation energy", "method": {"name": "r²SCAN", "program": "our DFT code", "known_error": "On alloys and other crystals with few anions or none in our tests, it missed measured formation enthalpies by 0.05 eV per atom and volumes by 1.5% on average. Its competing phases and elements may have used any of our builds. Put on one zero, their energies agreed within 0.13 meV per atom in nine of ten, but about one magnetic run in fifty ended in another state."}, "notes": ["A learned potential took the relaxation's first steps, and DFT finished it. No distortion of lower symmetry was looked for, except any that an order of spins or orbitals brings, so the crystal may be unstable against one.", "The values with spin–orbit coupling rest on a further run, with no atom moved. All the others leave it out. In our tests on six compounds, our DFT code and VASP differed by 0.01 eV per atom on average in the coupling's effect on the formation energy.", "The hull is built from a list of measured and predicted phases of these elements, in the same method. Most of those were relaxed by a learned potential and then loosely by DFT, which in a few left the potential's cell as it was.", "In our tests the cohesive energies of 22 transition metals missed by 0.4 eV per atom on average, and a compound carries its elements' errors in proportion.", "The states at the Fermi level are averaged over about 0.1 eV.", "A label such as Au1 counts that element's sites, in the structure's order.", "The formation energy is relative to bcc Ba, fcc Au, α-Ga and fcc Al.", "Our list of phases has no other structure of this formula, so none was compared."], "structure": {"cell": {"a": 4.469, "c": 29.408}, "sites": [["Ba", "3a", 0, 0, 0], ["Au", "6c", 0, 0, 0.1427], ["Au", "6c", 0, 0, 0.4115], ["Ga", "6c", 0, 0, 0.247], ["Al", "3b", 0, 0, 0.5]], "relaxed_in": "r²SCAN", "before_relaxation": {"source": "a calculated one from the Alexandria database", "space_group": "R-3m", "cell": {"a": 4.536, "c": 29.419}, "sites": [["Ba", "3a", 0, 0, 0], ["Au", "6c", 0, 0, 0.1434], ["Au", "6c", 0, 0, 0.4102], ["Ga", "6c", 0, 0, 0.2461], ["Al", "3b", 0, 0, 0.5]]}}, "values": {"formation_energy_eV_per_atom": -0.449, "energy_above_hull_meV_per_atom": 106, "cohesive_energy_eV_per_atom": 3.57, "band_gap_eV": 0.0, "states_at_fermi_level_per_eV_per_atom": 0.28, "unenhanced_sommerfeld_coefficient_mJ_per_K2_per_mol_of_atoms": 0.67, "density_g_per_cm3": 10.69, "volume_Å3_per_atom": 21.19, "magnetic_order": "none", "formation_energy_with_spin_orbit_eV_per_atom": -0.459, "band_gap_with_spin_orbit_eV": 0.0, "states_at_fermi_level_with_spin_orbit_per_eV_per_atom": 0.3, "dimensions_of_bonding": 3, "is_polar": false, "nearest_neighbours_Å": {"Au–Ga": 2.59, "Au–Al": 2.6, "Ba–Au": 3.45}, "neighbours": {"Ba": "6 Au at 3.45 Å and 6 Ga at 3.62 Å", "Au1": "3 Al at 2.67 Å, 6 Au (3 at 2.94 and 3 at 3.20 Å) and 4 Ga at 3.07 Å", "Au2": "3 Ga at 2.59 Å, 1 Al at 2.60 Å, 3 Au at 3.20 Å and 3 Ba at 3.45 Å", "Ga": "7 Au (3 at 2.59 and 4 at 3.07 Å), 3 Al at 3.50 Å and 3 Ba at 3.62 Å", "Al": "8 Au (2 at 2.60 and 6 at 2.67 Å) [cube]"}, "lowest_mixture_of_other_formulas": [{"formula": "BaAu5Al2", "space_group": "Pnma", "share_of_atoms": 0.5, "formation_energy_eV_per_atom": -0.625, "structure_is_by_analogy": true}, {"formula": "BaAu3Ga4", "space_group": "P4/mmm", "share_of_atoms": 0.5, "formation_energy_eV_per_atom": -0.485, "structure_is_from": "Alexandria"}], "energy_above_that_mixture_meV_per_atom": 106}, "notes_on_the_results": {"notes": ["No lower state came from starting with parallel spins."]}, "run_times": {"relaxation_and_ground_state": ["The learned potential PET-MAD, first guess at the structure, which DFT may not use (8 atoms): 17 s on 4 vCPUs (AMD EPYC).", "Our DFT code, r²SCAN single point, 5 runs (8 atoms): from 8 s (50 k-points, spin-polarised) to 19 s (242 k-points, spin-polarised, light settings) on 4 vCPUs (Intel Xeon), summing to 69 s.", "Our DFT code, r²SCAN relaxation (8 atoms, 338 k-points, 5 steps): 13 s on 16 vCPUs (Intel Xeon).", "Our DFT code, r²SCAN single point with band energies (8 atoms, 338 k-points, bands at 156 k-points): 8 s on 16 vCPUs (AMD EPYC).", "Our DFT code, r²SCAN single point with density of states (8 atoms, 121 k-points, 968-point k-mesh for the density of states): 22 s on 4 vCPUs (Intel Xeon).", "Our DFT code, r²SCAN+SOC single point with density of states (8 atoms, 121 k-points, 968-point k-mesh for the density of states): 36 s on 16 vCPUs (Intel Xeon).", "Together these used 22 vCPU-minutes."]}}